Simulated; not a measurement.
{"formula": "Y3Pt4Ga7", "space_group": "C2/m", "property": "electric field gradients and quadrupole couplings", "method": {"name": "r²SCAN", "program": "dft", "known_error": "These runs use's own PAW data, which differ from the ground state's."}, "notes": ["The gradients are for atoms at rest. Vzz is the tensor's principal value of largest size. A coupling is the size of eQVzz/h, for the isotope's tabulated quadrupole moment Q (Stone, IAEA, INDC(NDS)-0833, 2021). A site's number counts its element's sites in the structure's order.", "Spin–orbit coupling is left out, which can move the gradients at and beside Pt. In our tests it moved some heavy elements' by next to nothing, and Bi's in Bi₂Se₃ by over half."], "values": {"sites": {"Y1": {"Vzz_1e21_V_per_m2": 4.44, "asymmetry": 0.28}, "Y2": {"Vzz_1e21_V_per_m2": 4.92, "asymmetry": 0.53}, "Pt1": {"Vzz_1e21_V_per_m2": -11.4, "asymmetry": 0.71, "Vzz_axis": "along b"}, "Pt2": {"Vzz_1e21_V_per_m2": 13.6, "asymmetry": 0.43, "Vzz_axis": "at 73° to its shortest bond (to Ga)"}, "Ga1": {"Vzz_1e21_V_per_m2": -6.45, "asymmetry": 0.38, "isotope": "69Ga", "quadrupole_coupling_size_MHz": 26.7, "highest_NQR_line_MHz": 13.7}, "Ga2": {"Vzz_1e21_V_per_m2": 8.88, "asymmetry": 0.26, "isotope": "69Ga", "quadrupole_coupling_size_MHz": 36.7, "highest_NQR_line_MHz": 18.6}, "Ga3": {"Vzz_1e21_V_per_m2": 5.2, "asymmetry": 0.25, "isotope": "69Ga", "quadrupole_coupling_size_MHz": 21.5, "highest_NQR_line_MHz": 10.9}, "Ga4": {"Vzz_1e21_V_per_m2": -6.09, "asymmetry": 0.56, "isotope": "69Ga", "quadrupole_coupling_size_MHz": 25.2, "highest_NQR_line_MHz": 13.2}}}, "structure": {"cell": {"a": 15.791, "b": 4.242, "c": 9.361, "beta": 125.67}, "sites": [["Y", "2a", 0, 0, 0], ["Y", "4i", 0.3077, 0, 0.3032], ["Pt", "4i", 0.1231, 0, 0.8497], ["Pt", "4i", 0.3429, 0, 0.7172], ["Ga", "2c", 0, 0, 0.5], ["Ga", "4i", 0.154, 0, 0.427], ["Ga", "4i", 0.3208, 0, 0.9654], ["Ga", "4i", 0.4994, 0, 0.2874]], "relaxed_in": "r²SCAN", "starting_structure": "a calculated one from the Alexandria database"}, "ground_state": {"method": "r²SCAN", "program": "dft", "energy_above_hull_meV_per_atom": 22, "magnetic_order": "none"}, "notes_on_the_results": {"notes": ["By Löwdin's projections in the DFT code, Pt1's d orbitals hold 9.00 electrons, and dxy + dx²−y² − (dxz + dyz)/2 − dz² is +0.04, with z along the axis of Vzz; Pt2's d orbitals hold 8.99 electrons, and dxy + dx²−y² − (dxz + dyz)/2 − dz² is −0.05, with z along the axis of Vzz. These counts move charge from anions to cations, so they compare only between sites with like neighbours, and to about 0.03 electron. A positive imbalance makes Vzz more positive, but uneven p orbitals, which aren't counted, often outweigh it.", "The gradient at Pt1 and Pt2 is what is left of large parts that cancel.", "At Y1, Y2, Ga1, Ga2, Ga3 and Ga4, a coarser mesh of k-points may change the gradient by up to a quarter, or by 0.04 × 10²¹ V/m² where it is small.", "We haven't compared a gradient at Pt1 and Pt2 with measurement, so the known error doesn't cover it."]}, "run_times": {"this_property": ["r²SCAN single point with electric field gradients (14 atoms, 768 k-points): 32 s on 16 vCPUs (Intel Xeon).", "r²SCAN single point with electric field gradients on a coarser k-mesh as a check (14 atoms, 400 k-points): 81 s on 4 vCPUs (Intel Xeon).", "r²SCAN single point (14 atoms, 400 k-points): 26 s on 16 vCPUs (AMD EPYC).", "Together these used 21 vCPU-minutes."]}}